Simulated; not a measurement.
{"reaction": "[PtCl₂(OH)₃(H₂O)]⁻ + 2 H⁺ + 2 e⁻ ⇌ [PtCl₂(OH)(H₂O)]⁻ + 2 H₂O", "what": "Reduction of Pt(IV) with 2 × chloride, at a net charge of −1, to Pt(II), with a proton for each electron", "ligand": {"name": "chloride", "as_a_neutral_molecule": "HCl", "SMILES_without_its_movable_protons,_and_with_its_donors_numbered": "[Cl-:1]"}, "about": "An equilibrium in water at 25 °C and infinite dilution, of the sort that decides what wet etches, cleans and polishes dissolve and keep in solution. A complex here has one central atom, and is given in its lowest form found, with whatever number of bound waters that has. Ions and ligands are crossed to fill series, so many of these species would really precipitate, polymerise or react further, or form too slowly to be seen, and none of that is considered.", "series": ["Reduction of M(IV) with 2 × chloride, at a net charge of −1, to M(II), with a proton for each electron", "Reduction of Pt(IV) with 2 × L, at a net charge of −1, to Pt(II), with a proton for each electron", "Reduction of Pt(IV) with n × chloride, at a net charge of −1, to Pt(II), with a proton for each electron", "Reduction of Pt(IV) with 2 × chloride, at a net charge of q, to Pt(II), with a proton for each electron"], "method": {"solvent": "There are two models of the water, both inside a continuum. The fuller one gives each solute 12 explicit outer waters, beyond any that are bound to its centre. The other has no outer waters. The continuum has no hydrogen bonds, and hydrates small or highly charged ions too weakly, so without outer waters a reaction that neutralises charge is often too favourable by many powers of ten.", "structures": "The learned potential OrbMol-v2, with a cheap continuum and corrections from DFT, searched the number of bound waters, the donors, the protons' places, the shape and the conformation. The lowest forms were then relaxed in B3LYP-D4 by PySCF, in C-PCM water with SMD's radii, with def2-SVP on H to F, def2-TZVP on heavier atoms (less the main groups' f functions), and diffuse functions on N, chalcogens and halogens. They were ranked by their free energy in ωB97M-V, the main method, less 8 kJ/mol for each bound water, which is our estimate of its gain from outer waters. The lowest was given outer waters, as were any close second and any likely form with one or two more bound waters, which may last only among outer ones. The lowest of those was then taken, by that method and the potential's vibrations, or by DFT's own where those were in doubt. It's used in every method. The model with no outer waters uses the form from which that cluster was begun, which needn't be its own lowest. Except under its clusters, a species is described below as it is with no outer waters.", "outer_waters": "The learned potential searched about 250 arrangements of the outer waters on that form, and B3LYP-D4 relaxed the whole of the likeliest cluster in which the solute keeps its protons and ligands. Its vibrations are from one-sided differences of DFT's forces, less the potential's estimate of their anharmonic error. A solute X has the chemical potential of X(H₂O)₁₂, less that of (H₂O)₁₂ at a twelfth of the liquid's concentration. One minimum so stands for the liquid's many arrangements. Bound waters may come off as it relaxes, which leaves more than 12 outer ones, and those further ones are subtracted at water's own chemical potential. The solute's conformation isn't searched again among the waters, so it may keep an inner hydrogen bond that they would really open. A free ligand, or an ion with only water's ligands, usually has the mean of two or three independent searches. Any CCSD(T) value with outer waters is ωB97M-V's, plus what CCSD(T) changes in the reaction without them, in which each proton is for this counted as H₃O⁺ less H₂O. There is none if a species has another form among the waters.", "free_energies": "All methods share the terms for nuclear motion: a rigid rotor with B3LYP-D4's unscaled harmonic vibrations, from differences of its forces, with Grimme's free-rotor entropy for modes under about 100 cm⁻¹. Small imaginary wavenumbers, which waters' nearly free turns often give, count as real. The terms include the spin's multiplicity and the symmetry number, which for a complex and its clusters is that of its donors on the nearest ideal polyhedron, halved if it's chiral and its ligand isn't. A linear complex has the whole molecule's, if that is larger. Other forms, conformers and orbital degeneracy aren't counted. Solutes are at 1 mol/L, and water is the pure liquid.", "stand_ins": "So it searched again, with a closed-shell element standing in for the centre, for the forms and outer waters of [PtCl₂(OH)₃(H₂O)]⁻, and for the forms and outer waters of [PtCl₂(OH)(H₂O)]⁻. DFT relaxed both results with the real element, and the second was taken if it was clearly lower or a new form.", "energies": "Final energies are single points by PySCF, in the def2-TZVPD basis with density fitting, in SMD's continuum of water at 25 °C, with SMD18's radii for Br and I and at least 2 Å for each metal. Elements past Kr have def2's scalar-relativistic core potentials, and there is no other relativity, no spin–orbit coupling and no counterpoise correction. The second continuum is C-PCM, with 1.2 times the van der Waals radii (1.32 Å for H, and at least 2.4 Å for metals) and no surface tensions. The values in a vacuum are on the same structures. There most ions with two or more negative charges don't bind their last electrons, which only the basis holds in. CCSD(T) is a composite estimate of its basis limit in a vacuum, with ωB97M-V's solvation energy added: Hartree–Fock in quadruple zeta, MP2's correlation extrapolated from triple and quadruple zeta (both by PySCF), and Psi4's DLPNO-CCSD(T) less its local MP2 in triple zeta, with its normal cut-offs, but for a tight one on pairs and looser ones on triples. The bases are jun-cc-pV(n+d)Z for H, B to F and Al to Cl, cc-pwCVnZ for the d block, and aug-cc-pwCVnZ less its highest diffuse shell for the heavier p block, with core potentials from Cu on. The d block's outer cores and the heavier p block's d shells are correlated, and other cores are frozen. On 14 small reactions of ours, the local approximation was 0.014 eV (0.6% of their mean size) from canonical CCSD(T) on average, and at most 0.04 eV (3%), and bound every complex a little too weakly.", "water": "With outer waters, a water molecule's chemical potential is the step from (H₂O)₁₂ to (H₂O)₁₃, by the means of about 16 searches of each. Without them, it's that of one molecule in the continuum, at 55.34 mol/L.", "electrons": "The electron is at the standard hydrogen electrode, with H₂ gas at 1 bar calculated in the same method.", "properties": "Charges, spins and Wiberg's bond orders are of ωB97M-V's orbitals in SMD, in intrinsic atomic orbitals that are built on the free atoms' Hartree–Fock orbitals. The frontier levels are that calculation's too, where the lowest empty one is often a diffuse state, and the dipole is about the centre of mass.", "tests": "Of 464 species that were searched again with twice the starts, 13 came out over 14 kJ/mol lower with outer waters, which is 2.5 powers of ten in a constant, and 13 as much higher. The largest fall was 25 kJ/mol. Of 925 searches of outer waters on ions that had several, 1 ended over 25 kJ/mol above their middle one, or the lower of two. Such a stray is left out, but wouldn't be noticed in a complex with a ligand, which nearly always has only one. In 189 reactions with no outer waters, ωB97M-V/def2-QZVPPD was 2.9 kJ/mol from the main method on average (4.2% of their free energies' mean size). In 189 reactions with no outer waters, ωB97M-V by Psi4 was 0.9 kJ/mol from the main method on average (1.3% of their free energies' mean size).", "runs": "The runs below include those on rival forms, whose warnings needn't apply to the forms that are used."}, "results": [{"model": "with 12 outer waters", "equation": "[PtCl₂(OH)₃(H₂O)]⁻ + 2 H⁺ + 2 e⁻ ⇌ [PtCl₂(OH)(H₂O)]⁻ + 2 H₂O", "known_error": "Against 76 potentials that were measured, or follow from measured constants, ωB97M-V's values with 12 outer waters were 0.20 V off on average (34% of their mean size), with a mean error of +0.12. The other methods' average misses were: PBE0-D3(BJ) 0.19, r²SCAN-D4 0.31, CCSD(T) 0.08 (on 12). Between like-charged cases that differ only in the ion or the ligand, the 104 changes were off by 35% of their measured mean size, and 96% of the 83 of 0.2 V or more had the right sign. Within one oxidation state, the 46 changes were off by 14% of their measured mean size, and 100% of the 35 of 0.2 V or more had the right sign. The check of ωB97M-V, whose marks were 0.3 V, 50% and 85%, was passed. For the 6 with this case's charges, the mean error was +0.17, with a standard deviation of 0.39. For the 6 with this ligand, the mean error was +0.02, with a standard deviation of 0.19. Too few have this ion to give an error for those.", "scatter": "Independent searches of one solute's outer waters scatter by about 6 kJ/mol, which here is a standard deviation of about 0.04 in the value.", "standard potential against the hydrogen electrode, in V": {"ωB97M-V": 1.05, "PBE0-D3(BJ)": 1.09, "r²SCAN-D4": 0.77, "CCSD(T)": 1.02}, "agreement": "The 4 methods agree in sign, and span 0.32, or 30% of ωB97M-V's value. They share the structures and the model of the water, whose errors aren't in that spread."}, {"model": "with no outer waters", "equation": "[PtCl₂(OH)₃(H₂O)]⁻ + 2 H⁺ + 2 e⁻ ⇌ [PtCl₂(OH)(H₂O)]⁻ + 2 H₂O", "known_error": "Against 76 potentials that were measured, or follow from measured constants, ωB97M-V's values with no outer waters were 0.47 V off on average (83% of their mean size), with a mean error of +0.43. The other methods' average misses were: PBE0-D3(BJ) 0.36, r²SCAN-D4 0.27, LC-ωPBE-D3(BJ) 0.44, CCSD(T) 0.29 (on 12). Between like-charged cases that differ only in the ion or the ligand, the 104 changes were off by 29% of their measured mean size, and 99% of the 83 of 0.2 V or more had the right sign. Within one oxidation state, the 46 changes were off by 18% of their measured mean size, and 100% of the 35 of 0.2 V or more had the right sign. The check of ωB97M-V, whose marks were 0.3 V, 50% and 85%, was missed. For the 6 with this case's charges, the mean error was +0.29, with a standard deviation of 0.45. For the 6 with this ligand, the mean error was +0.51, with a standard deviation of 0.38. Too few have this ion to give an error for those.", "standard potential against the hydrogen electrode, in V": {"ωB97M-V": 1.18, "PBE0-D3(BJ)": 1.13, "r²SCAN-D4": 0.86, "LC-ωPBE-D3(BJ)": 1.17, "CCSD(T)": 1.15}, "agreement": "The 5 methods agree in sign, and span 0.32, or 27% of ωB97M-V's value. They share the structures and the model of the water, whose errors aren't in that spread.", "in_another_continuum": {"ωB97M-V in C-PCM": 1.19}}], "change_per_unit_of_pH_V": -0.059, "free_energy's_parts_kJ_per_mol, with H₂ as the reductant": {"ωB97M-V energy in a vacuum": -179.0, "ωB97M-V SMD solvation": -42.8, "B3LYP-D4 nuclear motion, with spin and symmetry": -6.0, "total with no outer waters": -227.8, "ωB97M-V change to the model with outer waters": 25.1, "total with 12 outer waters": -202.7}, "species": [{"species": "[PtCl₂(OH)₃(H₂O)]⁻", "spin": "singlet", "spins_tried": ["singlet"], "coordination_number": 6, "shape": "octahedral", "opposite_each_other": ["Cl and OH", "Cl and OH", "H₂O and OH"], "bonds_to_the_centre": [{"donor": "Cl", "B3LYP-D4_lengths_Å": [2.376, 2.378], "ωB97M-V_bond_orders": [0.45, 0.45]}, {"donor": "OH", "B3LYP-D4_lengths_Å": [1.968, 2.004, 2.007], "ωB97M-V_bond_orders": [0.61, 0.49, 0.49]}, {"donor": "H₂O", "B3LYP-D4_lengths_Å": [2.122], "ωB97M-V_bond_orders": [0.26]}], "ωB97M-V_charges_e": {"Pt": 1.55, "Cl, on average": -0.59, "H₂O": 0.19, "OH, on average": -0.52}, "most_positive_proton": {"on": "O", "ωB97M-V_charge_e": 0.442, "B3LYP-D4_bond_length_Å": 0.976}, "ωB97M-V_levels_eV": {"highest filled": -9.631, "lowest empty": -0.039}, "ωB97M-V_dipole_D": 8.0, "ωB97M-V_SMD_solvation_energy_kJ_per_mol": -295.4, "CCSD_T1_diagnostic": 0.0175, "B3LYP-D4_zero_point_energy_kJ_per_mol": 179.3, "symmetry_number": 1, "searched": {"relaxations by the learned potential": 504, "constitutions ranked by DFT": 18, "forms that DFT began to relax": 19}, "B3LYP-D4_harmonic_wavenumbers_cm⁻¹": "134 140 145 170 180 193 199 208 216 223 236 256 282 302 306 395 542 551 599 657 756 978 991 1041 1593 3683 3735 3754 3755 3758", "B3LYP-D4_atoms_Å": "Pt 0.000 0.000 0.000; Cl -0.350 2.078 1.102; Cl -2.148 0.048 -1.016; O 0.804 1.035 -1.668; O 1.858 -0.070 0.756; O -0.683 -1.005 1.548; O 0.402 -1.744 -0.901; H 0.532 1.972 -1.680; H 1.776 1.049 -1.576; H 2.175 -0.962 0.538; H -0.620 -1.933 1.265; H -0.386 -1.959 -1.427", "its_clusters_with_outer_waters": [{"hydrogen_bonds_given_to_the_outer_waters": 4, "hydrogen_bonds_taken_from_them": 7, "ωB97M-V_charge_on_them_e": -0.21, "B3LYP-D4_bonds_to_the_centre_Å": {"Cl": [2.359, 2.37], "OH": [1.993, 2.006, 2.023], "H₂O": [2.069]}, "ωB97M-V_chemical_potential_less_that_with_no_outer_waters_kJ_per_mol": -28.0}], "the_first_cluster's_B3LYP-D4_atoms_Å": "Pt 0.000 0.000 0.000; Cl -0.435 2.048 1.088; Cl -1.801 0.322 -1.507; O 1.300 0.873 -1.351; O 1.538 -0.246 1.263; O -1.178 -0.947 1.300; O 0.423 -1.787 -0.849; H 1.407 1.878 -1.301; H 2.216 0.471 -1.264; H 1.982 -1.061 0.979; H -1.625 -1.657 0.796; H 0.492 -1.652 -1.817; O 4.604 -0.739 2.837; H 4.421 0.103 2.354; H 5.488 -0.638 3.219; O 0.207 -2.749 2.915; H 0.842 -2.196 3.416; H -0.284 -2.090 2.365; O 1.933 -0.700 3.905; H 1.664 -0.415 2.996; H 2.898 -0.816 3.804; O 2.940 3.963 0.961; H 3.745 4.496 0.885; H 3.255 3.036 1.126; O -3.180 0.268 2.668; H -3.678 -0.496 2.993; H -2.434 -0.126 2.145; O -1.793 -3.260 -0.375; H -0.942 -2.816 -0.633; H -1.522 -4.006 0.181; O 3.662 1.352 1.268; H 4.020 1.103 0.395; H 2.795 0.853 1.278; O 0.127 -1.216 -3.642; H -0.559 -0.620 -3.286; H 0.823 -0.618 -3.956; O 1.659 3.463 -1.382; H 2.143 3.718 -0.553; H 2.272 3.664 -2.105; O 1.751 -3.567 0.712; H 1.268 -3.370 1.549; H 1.296 -2.985 0.055; O 4.171 -2.263 0.501; H 4.361 -1.829 1.361; H 3.347 -2.791 0.644; O 3.747 -0.154 -1.158; H 4.195 -0.329 -1.999; H 3.881 -0.968 -0.598"}, {"species": "[PtCl₂(OH)(H₂O)]⁻", "spin": "singlet", "spins_tried": ["singlet"], "coordination_number": 4, "shape": "square planar", "opposite_each_other": ["Cl and Cl", "H₂O and OH"], "bonds_to_the_centre": [{"donor": "Cl", "B3LYP-D4_lengths_Å": [2.343, 2.352], "ωB97M-V_bond_orders": [0.45, 0.45]}, {"donor": "OH", "B3LYP-D4_lengths_Å": [1.99], "ωB97M-V_bond_orders": [0.56]}, {"donor": "H₂O", "B3LYP-D4_lengths_Å": [2.123], "ωB97M-V_bond_orders": [0.27]}], "ωB97M-V_charges_e": {"Pt": 0.69, "Cl, on average": -0.63, "OH": -0.6, "H₂O": 0.17}, "most_positive_proton": {"on": "O", "ωB97M-V_charge_e": 0.442, "B3LYP-D4_bond_length_Å": 0.974}, "ωB97M-V_levels_eV": {"highest filled": -8.578, "lowest empty": 0.767}, "ωB97M-V_dipole_D": 8.56, "ωB97M-V_SMD_solvation_energy_kJ_per_mol": -276.6, "CCSD_T1_diagnostic": 0.0174, "B3LYP-D4_zero_point_energy_kJ_per_mol": 106.6, "symmetry_number": 2, "searched": {"relaxations by the learned potential": 264, "constitutions ranked by DFT": 8, "forms that DFT began to relax": 14}, "B3LYP-D4_harmonic_wavenumbers_cm⁻¹": "72 103 136 162 188 230 248 299 306 394 562 601 737 978 1581 3700 3760 3775", "B3LYP-D4_atoms_Å": "Pt 0.000 0.000 0.000; Cl 0.380 1.863 1.369; Cl -0.441 -1.867 -1.362; O 1.886 0.073 -0.629; O -2.006 -0.133 0.682; H 2.292 0.818 -0.158; H -2.511 -0.755 0.127; H -2.479 0.716 0.620", "its_clusters_with_outer_waters": [{"hydrogen_bonds_given_to_the_outer_waters": 3, "hydrogen_bonds_taken_from_them": 6, "ωB97M-V_charge_on_them_e": -0.17, "B3LYP-D4_bonds_to_the_centre_Å": {"Cl": [2.349, 2.355], "OH": [2.001], "H₂O": [2.089]}, "ωB97M-V_chemical_potential_less_that_with_no_outer_waters_kJ_per_mol": -21.0}], "the_first_cluster's_B3LYP-D4_atoms_Å": "Pt 0.000 0.000 0.000; Cl 0.091 0.769 2.218; Cl -0.082 -0.819 -2.207; O 1.966 -0.373 -0.016; O -2.045 0.423 -0.002; H 2.338 -0.264 0.880; H -2.560 -0.382 0.292; H -2.374 0.650 -0.914; O -1.489 -2.007 2.906; H -0.994 -1.171 2.798; H -2.156 -1.984 2.180; O 2.975 -2.733 -0.643; H 2.503 -1.868 -0.454; H 3.773 -2.458 -1.148; O -0.535 -5.043 -0.154; H -0.260 -4.702 0.729; H 0.269 -4.975 -0.725; O 5.063 -1.555 -2.088; H 4.555 -0.704 -2.095; H 5.097 -1.836 -3.014; O 2.866 -3.261 2.091; H 1.926 -3.537 2.192; H 2.994 -3.162 1.120; O -2.686 1.000 -2.556; H -1.948 0.444 -2.874; H -3.487 0.563 -2.885; O 3.540 0.718 -1.849; H 3.000 0.897 -2.634; H 2.898 0.362 -1.166; O 1.613 -4.726 -1.841; H 2.128 -3.982 -1.427; H 2.219 -5.483 -1.837; O -2.153 -3.190 -1.280; H -1.539 -2.514 -1.627; H -1.563 -3.879 -0.870; O 0.203 -4.039 2.339; H 0.083 -4.700 3.038; H -0.416 -3.293 2.570; O -3.216 -1.839 0.751; H -2.898 -2.411 -0.007; H -4.180 -1.926 0.784; O 3.034 -0.586 2.749; H 2.132 -0.279 2.951; H 2.944 -1.557 2.582"}], "run_times": ["a search by a learned potential (OrbMol-v2, with a cheap continuum), with single points by B3LYP-D4 in C-PCM water in PySCF, 2 runs (3 to 15 atoms): 18 to 133 s each on 8 vCPUs (AMD EPYC).", "relaxation of the likeliest forms by B3LYP-D4 in C-PCM water, in PySCF, 6 runs (8 to 15 atoms): 46 to 481 s each on 8 vCPUs (AMD EPYC, Intel Xeon).", "a search by a learned potential (OrbMol-v2, with a cheap continuum), with single points and forces by B3LYP-D4 in C-PCM water in PySCF, 2 runs (11 to 15 atoms): 65 to 270 s each on 8 vCPUs (AMD EPYC, Intel Xeon).", "a search by a learned potential (OrbMol-v2, with a cheap continuum and a closed-shell stand-in for the centre), with single points by B3LYP-D4 in C-PCM water in PySCF (12 atoms): 73 s on 8 vCPUs (AMD EPYC).", "relaxation of the likeliest forms by B3LYP-D4 in C-PCM water, in PySCF, 2 runs (3 to 6 atoms): 17 to 802 s each on 4 vCPUs (AMD EPYC, Intel Xeon).", "a search by a learned potential (OrbMol-v2, with a cheap continuum and a closed-shell stand-in for the centre), with single points and forces by B3LYP-D4 in C-PCM water in PySCF, 2 runs (11 to 12 atoms): 157 to 168 s each on 8 vCPUs (Intel Xeon).", "vibrations by B3LYP-D4 in C-PCM water, in PySCF, 4 runs (2 to 8 atoms): 5 to 152 s each on 4 vCPUs (AMD EPYC).", "def2-TZVPD single points in PySCF, in four functionals in SMD water, and in ωB97M-V also in C-PCM and a vacuum, 16 runs (2 to 12 atoms): 5 to 354 s each on 4 vCPUs (AMD EPYC, Intel Xeon).", "vibrations by B3LYP-D4 in C-PCM water, in PySCF (12 atoms): 133 s on 16 vCPUs (AMD EPYC).", "a search of outer waters by a learned potential (OrbMol-v2, with a cheap continuum), 2 runs (44 to 48 atoms): 699 to 826 s each on 32 vCPUs (AMD EPYC).", "relaxation with outer waters by B3LYP-D4 in C-PCM water, in PySCF, 4 runs (44 to 48 atoms): 678 to 1,163 s each on 16 vCPUs (AMD EPYC).", "a search of outer waters by a learned potential (OrbMol-v2, with a cheap continuum), with a closed-shell stand-in for the centre, 2 runs (44 to 48 atoms): 815 to 1,274 s each on 32 vCPUs (AMD EPYC).", "vibrations with outer waters by B3LYP-D4 in C-PCM water, in PySCF, 3 runs (44 to 48 atoms): 1,542 to 2,186 s each on 32 vCPUs (AMD EPYC).", "def2-TZVPD single points in PySCF, in three functionals in SMD water, 2 runs (44 to 48 atoms): 925 to 1,329 s each on 16 vCPUs (AMD EPYC, Intel Xeon).", "relaxation by B3LYP-D4 in C-PCM water, in PySCF (2 atoms): 17 s on 4 vCPUs (AMD EPYC)."]}